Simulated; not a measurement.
{"formula": "CrCuAl2", "space_group": "P4/mmm", "property": "magnetic moments under pressure", "method": {"name": "r²SCAN, from cells of slightly less and more volume with the shape and atoms relaxed, at 0 K", "program": "dft", "known_error": "In our tests of r²SCAN on three strongly magnetic metals, the net moment's fall with pressure was within 12% of the measured one in two of them, but three times too small in YFe₂, and in 29 crystals whose d ln m/d ln V was 1 or more, another meta-GGA found no magnetic order in half, and typically differed by a factor of two in the rest."}, "notes": ["The remaining notes are on the crystal's structure and ground state.", "r²SCAN puts the magnetic metals Cr, Fe and Co too low in energy beside many of their compounds, so one that has been made can seem unstable, most of all where that element is among its competing phases.", "r²SCAN can give a metal moments that are too large, or that the real one lacks, and can choose the wrong order."], "structure": {"cell": {"a": 4.059, "c": 3.295}, "sites": [["Cr", "1a", 0, 0, 0], ["Cu", "1c", 0.5, 0.5, 0], ["Al", "2e", 0, 0.5, 0.5]], "relaxed_in": "r²SCAN", "starting_structure": "a calculated one from the Alexandria database"}, "values": {"log_moment_slope_with_log_volume": 1.57, "hydrostatic_bulk_modulus_GPa": 108}, "ground_state": {"method": "r²SCAN", "program": "dft", "energy_above_hull_meV_per_atom": 55, "magnetic_order": "antiferromagnetic"}, "notes_on_the_results": {"notes": ["With 2% less and more volume (steps of 0.02 in ln V), and the shape and atoms relaxed, in the same magnetic order, the pressure changes by +2.24 and −2.08 GPa, which is a bulk modulus of 108 GPa. Each 1% of volume changes a by 0.35% and c by 0.31%.", "The integral of the spin density's size, which is 0.92 μB per atom, changes by −3.30% when squeezed and by +2.96% when stretched, so d ln m/d ln V is 1.57."]}, "run_times": {"this_property": ["r²SCAN relaxation in a fixed cell, 5 runs (8 atoms, 810 k-points, spin-polarised, 1 step): 8 to 17 s each on 16 vCPUs (Intel Xeon), summing to 61 s."]}}